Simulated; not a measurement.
{"property": "core-level binding energies and their shifts (XPS)", "surface": "hydroxylated wurtzite ZnO(0001), with 5.6 bridging OH per nm²", "species": "pyridine (pyridine), adsorbed whole. Its N is bonded to 1 Zn of the surface. Within the slab 2 Zn–O bonds opened.", "structure_from": "r²SCAN+rVV10 in our DFT code relaxed it, after a search with a learned potential. It's the lowest structure found in which the adsorbate stays whole, and its reactions, which may lead lower, weren't searched for. In that functional it lies at -0.87 eV from the clean slab and the free adsorbate.", "series": ["Core levels after adsorption of pyridine on hydroxylated (0001) faces of semiconductors, changing the compound", "Core levels after adsorption of pyridine on hydroxylated crystalline oxides, changing the oxide"], "slab": "The slab was cut from the bulk crystal, with 4 bilayers, of which the lowest 2 are held. It has one OH for every two top Zn, at places that were sought with the learned potential PET-MAD and ranked in r²SCAN+rVV10. Its back has H on half of the O, which fills its bands. Here its cell has 17 H, 54 O, 48 Zn, 5 C and N in all, on 1.08 nm², which makes 0.92 of the added species per nm². The slab is undoped, so the field of the crystal's spontaneous polarisation isn't screened by carriers.", "definition": "A binding energy is the energy that takes one electron out of that atom's core shell, with the other electrons relaxed and the nuclei held, as in the main line of an X-ray photoelectron spectrum (XPS). It counts from the clean face's vacuum level, with the substrate's own lines held where they are on the clean face, as spectra are aligned in practice. A measured spectrum counts from the sample's Fermi level, and so lies several eV lower, so it's the distances between the lines here, the substrate's included, that compare with one. A shift is this line less the other, so that a positive one is a higher binding energy. Its initial-state part is the change in the depth of the shell's Kohn–Sham level without a hole, and its final-state part is the rest, which is negative where the hole is better screened. Satellites, multiplets and vibrations are left out.", "method": "Plane-wave PAW DFT in VASP 6.6.1, in r²SCAN, HSE06 and PBEsol, all on that one structure, with a cutoff of 450 eV, real-space projectors, Gaussian smearing of 0.05 eV, the Γ point, and the Coulomb kernel cut off across the vacuum. The PAW files are H, O, Zn, C and N_GW. Each energy is the difference of two self-consistent total energies, with and without the hole (ΔSCF). The hole is spherical and has no spin, and the rest of the core is frozen. The runs have no spin. The electron leaves the slab. Our own classical correction turns the thin slab, with a hole in every cell, into a thick solid with one hole. It treats the hole as a charge in a layered dielectric (after Komsa and Pasquarello, Phys. Rev. Lett. 110, 095505, 2013), whose permittivity is the slab's own answer to a field in r²SCAN. With a hole the bands' fillings are held, with few or no empty bands, so VASP's warnings of too few bands and of their order are expected. The energy is minimised until a step gains under 3 meV, or for at most 16 steps (twice, if those still gain over 30), in PBEsol from the ground state's orbitals, and then in each other functional from the last one's. That aims at the state which grows out of the ground state, though where the hole pulls an empty level down, electrons can drift into it. Charges are Bader's, from critic2, and count the hole's own. They're only a rough guide to a shift, since a hole makes its atom's basin swell, and the border between two atoms of one element moves easily. So a species' gain of Bader electrons overstates what the hole draws from the slab, most of all where its atom is bonded to the surface. A bond here is a distance within about 0.4 Å of the sum of two covalent radii.", "scale": "The calculation gives only differences, so each functional is made to match one measured line of each element, which no shift depends on: N 1s at 405.52 eV in NH3 gas (as given by Jana and Herbert, 2023); C 1s at 290.84 eV in CH4 gas (as given by Wang and Chong, 2025); Zn 2p3/2 at 1021.8 eV from the Fermi level in zinc (as given by the X-Ray Data Booklet), with HSE06 made to match r²SCAN on ZnMe2 gas instead; O 1s at 539.9 eV in H2O gas (as given by Ozaki et al., 2016). ", "known_errors": "Our lab check was on OH, water and small molecules on oxides, half of them on TiO₂. r²SCAN missed 14 measured shifts between two lines of one element in one sample by 0.30 eV on average, or 11% of their mean size (HSE06 by 0.31 eV and PBEsol by 0.29 eV), and by 1.1 at most, and had the right sign in 14 of the 14 of 0.2 eV or more. It missed 4 distances between lines of unlike elements by 0.34 eV on average, or 0.16% (HSE06 by 0.26 eV and PBEsol by 0.53 eV), and by 0.5 at most. That met our own marks. The scale of Zn is set in a metallic crystal, and carries over to other materials less well. On such scales r²SCAN's binding energies of gases were off from measurements by -0.1 to +0.1 eV for Sn, -1.2 to -0.3 eV for Ti, -1.1 to -0.3 eV for Cr, +0.3 to +0.4 eV for Fe and +0.2 to +0.9 eV for Co (at most 0.3%), and no other element was tested. A distance between such a line and another element's has that error too, and shifts between like compounds should be surer. On the molecules by which we chose the PAW files, r²SCAN's shifts differed on average from those of all-electron PySCF, whose whole core relaxes, by 0.04 eV for N (1%; 8 molecules; 0.02 eV in the final-state part alone), 0.05 eV for C (1%; 10 molecules; 0.03 eV in the final-state part alone), 0.14 eV for Zn (6%; 3 molecules; 0.29 eV in the final-state part alone) and 0.03 eV for O (2%; 8 molecules; 0.05 eV in the final-state part alone). In tests on a few insulators and semiconductors, a line moved by 0.03 eV on average and 0.16 at most with the holes twice as far apart, at the same coverage (21 holes, in PBEsol); by 0.03 eV on average and 0.10 at most with a thicker slab (9 holes, in PBEsol); by 0.01 eV on average and 0.08 at most with a finer k-mesh (15 holes, in PBEsol); by 0.03 eV on average and 0.13 at most with a cutoff of 600 eV and exact projectors (9 holes, in r²SCAN). Between our thin slabs of one compound, the distance of the substrate's own lines from each other varies by up to about 0.4 eV (0.7 in SrTiO₃). No shift of a surface species from a free molecule was checked against measurements, and such a one also has the error of the face's vacuum level. The lines are for this coverage, and include the field of the species in the other cells. In three PBEsol tests outside metals, a quarter of the coverage moved a line by 0.14 to 0.37 eV, or 14 to 27% of the species' change to the vacuum level. A line also depends on its structure: bonds 0.02 Å shorter moved one molecule's Hf 4f by 0.22 eV.", "substrate": {"about": "Its own lines are of a hole on one atom near the clean slab's middle, which is only 5 Å under its outermost atoms, moved by their initial-state shifts to the mean of that element's atoms there.", "doubt": "This polar slab has a field of its own, which tilted the inner levels by about 0.14 eV a bilayer in a PBEsol test of one ending. That lowers the top's lines against the substrate's own by roughly 0.2 eV, which isn't taken out, and can be most of a shift.", "binding_energy_eV": {"Zn 2p3/2": {"r²SCAN": 1024.07, "HSE06": 1024.06, "PBEsol": 1024.09}, "O 1s": {"r²SCAN": 533.28, "HSE06": 533.11, "PBEsol": 533.52}}, "standard_deviation_of_those_atoms'_levels_in_r²SCAN_eV": {"Zn": 0.13, "O": 0.07}, "electronic_permittivity_in_the_slab's_middle_in_r²SCAN": 4.6, "change_of_the_vacuum_level_from_the_clean_face's_in_r²SCAN_eV": -0.15}, "lines": [{"line": "N 1s", "atom": "N1", "which_is": "N in pyridine, bonded to 2 C, and to Zn of the surface", "atoms_like_it_with_itself": 1, "bond_lengths_ang": {"C": [1.34, 1.34], "surface Zn": [2.12]}, "height_over_the_clean_face's_outermost_heavy_atom_ang": 0.7, "doubt": "Its energy was slow to settle, probably as electrons drifted into a level that the hole pulls down. So every functional's value may include some or all of that transfer, and a measured line may be split, or lie higher. ", "binding_energy_eV": {"r²SCAN": 403.55, "HSE06": 403.77, "PBEsol": 403.64}, "shifts": [{"from": "free pyridine's N bonded to 2 C", "eV": {"r²SCAN": -1.03, "HSE06": -0.84, "PBEsol": -1.04}, "initial-state_part_in_r²SCAN_eV": 0.91, "final-state_part_in_r²SCAN_eV": -1.94}], "in_r²SCAN": {"bader_charge_without_and_with_the_hole_e": [-1.33, -1.23], "species'_gain_of_bader_electrons_with_the_hole": 0.43, "correction_for_the_hole's_images_already_included_eV": 3.1}}, {"line": "C 1s", "atom": "C2", "which_is": "C in pyridine, bonded to H, N and C", "atoms_like_it_with_itself": 2, "bond_lengths_ang": {"H": [1.09], "N": [1.34], "C": [1.39]}, "height_over_the_clean_face's_outermost_heavy_atom_ang": 1.4, "doubt": "Its energy was slow to settle, probably as electrons drifted into a level that the hole pulls down. So every functional's value may include some or all of that transfer, and a measured line may be split, or lie higher. ", "binding_energy_eV": {"r²SCAN": 289.78, "HSE06": 290.05, "PBEsol": 289.78}, "shifts": [{"from": "free pyridine's C bonded to H, N and C", "eV": {"r²SCAN": -1.56, "HSE06": -1.35, "PBEsol": -1.61}, "initial-state_part_in_r²SCAN_eV": 0.2, "final-state_part_in_r²SCAN_eV": -1.76}], "in_r²SCAN": {"bader_charge_without_and_with_the_hole_e": [0.49, -0.76], "species'_gain_of_bader_electrons_with_the_hole": 0.39, "range_of_the_like_atoms'_initial-state_shifts_from_this_one_eV": [0.0, 0.17], "correction_for_the_hole's_images_already_included_eV": 3.17}}, {"line": "C 1s", "atom": "C3", "which_is": "C in pyridine, bonded to H and 2 C", "atoms_like_it_with_itself": 3, "bond_lengths_ang": {"H": [1.08], "C": [1.38, 1.39]}, "height_over_the_clean_face's_outermost_heavy_atom_ang": 2.5, "doubt": "Its energy was slow to settle, probably as electrons drifted into a level that the hole pulls down. So every functional's value may include some or all of that transfer, and a measured line may be split, or lie higher. ", "binding_energy_eV": {"r²SCAN": 289.5, "HSE06": 289.67, "PBEsol": 289.48}, "shifts": [{"from": "free pyridine's C bonded to H and 2 C (the one at 290.70 eV in r²SCAN, 1.39 and 1.39 Å from its heavy neighbours)", "eV": {"r²SCAN": -1.21, "HSE06": -1.07, "PBEsol": -1.33}, "initial-state_part_in_r²SCAN_eV": 0.21, "final-state_part_in_r²SCAN_eV": -1.42}], "in_r²SCAN": {"bader_charge_without_and_with_the_hole_e": [0.0, -1.25], "species'_gain_of_bader_electrons_with_the_hole": 0.26, "range_of_the_like_atoms'_initial-state_shifts_from_this_one_eV": [-0.02, 0.3], "correction_for_the_hole's_images_already_included_eV": 3.35}}, {"line": "Zn 2p3/2", "atom": "Zn4", "which_is": "surface Zn bonded to 3 O, and to N of the species", "atoms_like_it_with_itself": 1, "bond_lengths_ang": {"O": [1.93, 1.94, 1.95], "species N": [2.12]}, "height_over_the_clean_face's_outermost_heavy_atom_ang": -1.4, "binding_energy_eV": {"r²SCAN": 1024.39, "HSE06": 1024.44, "PBEsol": 1024.36}, "shifts": [{"from": "the substrate's own line", "eV": {"r²SCAN": 0.32, "HSE06": 0.38, "PBEsol": 0.27}, "initial-state_part_in_r²SCAN_eV": 0.33, "final-state_part_in_r²SCAN_eV": -0.01}], "in_r²SCAN": {"bader_charge_without_and_with_the_hole_e": [1.27, 1.85], "correction_for_the_hole's_images_already_included_eV": 2.94}}, {"line": "O 1s", "atom": "O5", "which_is": "surface O bonded to H and 2 Zn", "atoms_like_it_with_itself": 2, "bond_lengths_ang": {"H": [0.96], "Zn": [2.02, 2.06]}, "height_over_the_clean_face's_outermost_heavy_atom_ang": 0.2, "binding_energy_eV": {"r²SCAN": 534.23, "HSE06": 534.16, "PBEsol": 534.28}, "shifts": [{"from": "the substrate's own line", "eV": {"r²SCAN": 0.95, "HSE06": 1.04, "PBEsol": 0.76}, "initial-state_part_in_r²SCAN_eV": -0.09, "final-state_part_in_r²SCAN_eV": 1.04}], "in_r²SCAN": {"bader_charge_without_and_with_the_hole_e": [-1.27, -0.8], "range_of_the_like_atoms'_initial-state_shifts_from_this_one_eV": [0.0, 0.05], "correction_for_the_hole's_images_already_included_eV": 3.05}}, {"line": "Zn 2p3/2", "atom": "Zn6", "which_is": "surface Zn bonded to 4 O", "atoms_like_it_with_itself": 1, "bond_lengths_ang": {"O": [1.99, 1.99, 2.02, 2.02]}, "height_over_the_clean_face's_outermost_heavy_atom_ang": -1.2, "binding_energy_eV": {"r²SCAN": 1024.46, "HSE06": 1024.53, "PBEsol": 1024.4}, "shifts": [{"from": "the substrate's own line", "eV": {"r²SCAN": 0.39, "HSE06": 0.47, "PBEsol": 0.31}, "initial-state_part_in_r²SCAN_eV": 0.13, "final-state_part_in_r²SCAN_eV": 0.26}], "in_r²SCAN": {"bader_charge_without_and_with_the_hole_e": [1.31, 1.88], "correction_for_the_hole's_images_already_included_eV": 2.9}}], "agreement_of_the_functionals": {"shifts_whose_sign_they_agree_on": 6, "shifts_whose_sign_they_disagree_on": 0, "their_mean_span": "0.21 eV, or 23% of the shifts' mean size"}, "clean_face's_top_atoms'_binding_energies_in_r²SCAN_eV": ["O bonded to H and 3 Zn, 0.0 Å deep: 534.63", "Zn bonded to 5 O, 1.1 Å deep: 1024.53", "Zn bonded to 4 O, 1.4 Å deep: 1024.38", "O bonded to 4 Zn, 1.7 Å deep: 533.29", "O bonded to 4 Zn, 2.1 Å deep: 533.06"], "structure": {"about": "In Å, with z along the outward normal. The atoms with lines are numbered, and the rest of the species and the slab's nearest atoms follow.", "cell_ang": [[11.174, 0.0, 0.0], [-5.587, 9.677, 0.0], [0.0, 0.0, 25.0]], "atoms": ["N1 0.00 0.00 0.00", "C2 0.11 1.12 0.72", "C3 -1.27 -1.00 1.76", "Zn4 0.40 0.00 -2.08", "O5 3.08 -0.04 -0.48", "Zn6 3.26 1.37 -1.92", "C -1.18 0.17 2.50", "C -0.67 -1.04 0.52", "C -0.48 1.25 1.98", "H -1.65 0.25 3.48", "H -1.80 -1.86 2.13", "H -0.73 -1.93 -0.10", "H 0.70 1.93 0.29", "H -0.37 2.18 2.52", "H 2.41 -0.01 0.20", "O 1.36 -1.56 -2.70", "O 1.40 1.58 -2.62", "O -1.49 -0.09 -2.54", "O 4.31 -0.14 -2.67", "O 4.19 3.08 -2.44", "Zn 3.16 -1.63 -1.78", "O 1.93 3.63 -0.54", "Zn -2.54 -1.71 -1.91", "H 1.67 4.39 -0.01", "Zn 0.57 3.28 -2.04", "Zn 0.56 -3.24 -2.09", "O -1.39 -3.34 -2.40", "H -3.95 -2.43 0.11", "H 1.95 -3.27 0.27", "Zn -1.42 -0.06 -4.52", "Zn 1.38 1.57 -4.61", "O 2.07 -3.26 -0.68", "O -3.66 -3.01 -0.60", "O 0.42 -0.02 -5.26", "Zn 4.21 -0.09 -4.59", "Zn 1.38 -1.63 -4.66", "H 7.41 0.28 0.19", "Zn 6.16 -0.01 -2.16"]}, "run_times": ["the ground state of a slab in VASP, in PBEsol and then r²SCAN and then HSE06, with its answer to a field (125 atoms): 1,951 s on 16 vCPUs (AMD EPYC).", "a core hole of a slab in VASP, in PBEsol and then r²SCAN and then HSE06, 6 runs (125 atoms): 1,341 to 2,926 s each on 16 vCPUs (AMD EPYC, Intel Xeon)."]}